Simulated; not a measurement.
{"formula": "LiFeHP2O7", "space_group": "P-1", "property": "Bader charges", "method": {"name": "r²SCAN+U (U = 2.5 eV on Fe), with Bader's analysis of the density", "program": "our DFT code", "known_error": "In our tests on over 100 crystals, our DFT code's and VASP's mean charges of an element differed by 0.01 e in the median, and by about 0.3 e at most, in perchlorates, where our DFT code's match a calculation with all the electrons."}, "notes": ["Sites are numbered by element in the order of the structure's list, and are given only where an element's atoms differ by 0.05 e or more.", "A Bader charge is not an oxidation state: in a salt it's usually smaller, and in an alloy it also counts how the atoms share the space.", "Our own script averages the atoms' charges, and gives any maximum of the density on a bond between two like atoms of a non-metal or metalloid to those atoms.", "The remaining notes are on the crystal's structure and ground state.", "In our tests on oxides, the gap in r²SCAN with a U missed measured ones by 0.5 eV on average, and was about as often too wide as too narrow.", "r²SCAN+U can choose the wrong magnetic order, or give one to a crystal that really has none."], "structure": {"cell": {"a": 6.363, "b": 6.484, "c": 6.576, "alpha": 88.04, "beta": 69.92, "gamma": 81.69}, "sites": [["Li", "2i", 0.2181, 0.3921, 0.3519], ["Fe", "2i", 0.103, 0.1499, 0.7804], ["H", "2i", 0.3488, 0.6585, 0.9946], ["P", "2i", 0.2206, 0.6581, 0.7329], ["P", "2i", 0.3563, 0.893, 0.3225], ["O", "2i", 0.0492, 0.8315, 0.8642], ["O", "2i", 0.1171, 0.4843, 0.6714], ["O", "2i", 0.2251, 0.7755, 0.219], ["O", "2i", 0.2271, 0.0982, 0.4301], ["O", "2i", 0.3851, 0.7408, 0.5173], ["O", "2i", 0.3925, 0.5788, 0.8523], ["O", "2i", 0.4039, 0.1006, 0.8215]], "relaxed_in": "r²SCAN+U (U = 2.5 eV on Fe)", "starting_structure": "a calculated one from the Materials Project"}, "values": {"mean_charges_e": {"Li": 0.93, "Fe": 1.55, "H": 0.67, "P": 3.88, "O": -1.56}, "charges_of_unlike_sites_e": {"O1": -1.55, "O2": -1.59, "O3": -1.54, "O4": -1.58, "O5": -1.62, "O6": -1.49, "O7": -1.54}, "mean_basin_volumes_Å3": {"Li": 3.8, "Fe": 9.8, "H": 1.3, "P": 2.8, "O": 15.1}}, "ground_state": {"method": "r²SCAN+U", "program": "our DFT code", "energy_above_hull_meV_per_atom": 16, "magnetic_order": "antiferromagnetic"}, "run_times": {"this_property": ["Our DFT code, r²SCAN+U single point with Bader charges (48 atoms, 90 k-points, spin-polarised): 94 s on 16 vCPUs (Intel Xeon)."]}}